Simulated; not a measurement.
{"formula": "Y8PTe4S3", "space_group": "R-3m", "property": "plasma frequency and Fermi velocity", "method": {"name": "r²SCAN+rVV10", "program": "The DFT code and BoltzTraP2 26.3.1", "known_error": "In our tests on 28 metals, its plasma frequencies missed the measured ones by 13% in the median and were mostly too high, most of all in the magnets Fe and FeSn, at 1.7 and 2.6 times the measured."}, "notes": ["BoltzTraP2 interpolated the bands from 189 irreducible k-points. The sums over the Fermi surface are at 300 K, without spin–orbit coupling. The plasma frequency is Drude's, unscreened. All electrons are taken to have one mean free path λ, which isn't calculated. Correlations that make electrons heavier are left out."], "structure": {"cell": {"a": 8.146, "c": 20.88}, "sites": [["Y", "6c", 0, 0, 0.2652], ["Y", "18h", 0.1654, 0.8346, 0.0684], ["P", "3a", 0, 0, 0], ["Te", "3b", 0, 0, 0.5], ["Te", "9d", 0.5, 0, 0.5], ["S", "9e", 0.5, 0, 0]], "relaxed_in": "r²SCAN+rVV10", "starting_structure": "a calculated one from the Alexandria database"}, "values": {"plasma_frequency_eV": 2.89, "rms_fermi_velocity_1e5_m_per_s": 5.57, "resistivity_times_mean_free_path_1e-16_ohm_m2": 35.6, "lowest_plasma_frequency_eV": 1.7, "highest_plasma_frequency_eV": 3.33, "resistivity_times_mean_free_path_along_best_axis_1e-16_ohm_m2": 27.4, "resistivity_times_mean_free_path_along_worst_axis_1e-16_ohm_m2": 90.0}, "ground_state": {"method": "r²SCAN+rVV10", "program": "dft", "energy_above_hull_meV_per_atom": 23, "magnetic_order": "none"}, "notes_on_the_results": {"notes": ["The plasma frequency is 3.33 eV in the ab plane and 1.70 along c, with a root mean square of 2.89. On their own k-mesh, these sums have 0.26 states per eV and atom at the Fermi level.", "The resistivity times λ is 27.4 × 10⁻¹⁶ Ω m² in the ab plane and 90.0 along c, with a harmonic mean of 35.6."]}, "run_times": {"this_property": ["r²SCAN+rVV10 single point with band energies, 5 runs (16 atoms, 5×5×5 k-mesh): from 11 s (bands at 32 k-points) to 36 s (bands at 320 k-points) on 16 vCPUs (AMD EPYC), summing to 1.9 min.", "BoltzTraP2, band interpolation and Boltzmann transport, 3 runs (16 atoms, 7 bands): from 2 s (32 irreducible k-points) to 5 s (65 irreducible k-points) on 4 vCPUs (Intel Xeon), summing to 11 s.", "Together these used 30 vCPU-minutes."]}}